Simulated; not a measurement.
{"formula": "HgZn3Se4", "space_group": "Pmn2_1", "property": "self-trapping of a carrier as a small polaron", "of": {"carrier": "electron"}, "method": {"name": "r²SCAN+rVV10 supercell at one k-point, searched from several distortions in PBEsol, with the carrier's self-interaction avoided by taking its energy from an orbital of the distorted, neutral cell and its forces from a run with a twentieth of it, and corrected for the cell's size", "program": "VASP 6.6.1, with our DFT code for the permittivities, and pydefect 0.10.1 for the correction", "known_error": "In 34 cases in oxides and halides, of which only three were free holes, it agreed with measurement on whether a carrier traps itself."}, "notes": ["A starting distortion around a single atom was calculated for Hg and Zn, and for no other element.", "Only a few of the crystal's bonds and sites were distorted, so a trap elsewhere isn't ruled out.", "The values leave out spin–orbit coupling.", "The remaining notes are on the crystal's structure and ground state.", "Without spin–orbit coupling, a narrow gap in r²SCAN+rVV10 of a compound of Sb, Te, Hg or Tl can be too wide as well as too narrow."], "values": {"trapping_energy_eV": 0.0}, "structure": {"cell": {"a": 8.127, "b": 7.031, "c": 6.69}, "sites": [["Hg", "2a", 0, 0.1651, 0], ["Zn", "2a", 0, 0.8261, 0.4948], ["Zn", "4b", 0.2495, 0.3357, 0.4927], ["Se", "2a", 0, 0.161, 0.3953], ["Se", "2a", 0, 0.8109, 0.86], ["Se", "4b", 0.2364, 0.6579, 0.3583]], "relaxed_in": "r²SCAN+rVV10", "starting_structure": "a calculated one from the Alexandria database"}, "ground_state": {"method": "r²SCAN+rVV10", "program": "our DFT code", "energy_above_hull_meV_per_atom": 15, "magnetic_order": "none"}, "notes_on_the_results": {"notes": ["The supercell has 48 atoms, and its images lie 9.7 Å apart. In that cell, at one mean-value k-point, away from Γ, VASP relaxed three starting distortions with PBEsol, in which none bound the electron, and then the likeliest of them with r²SCAN+rVV10. In r²SCAN+rVV10, at that k-point, the undistorted cell's lowest empty orbital is 58% on Se, 21% on Hg and 20% on Zn, counting only what lies within spheres about the atoms, which would miss much of it if it is s-like.", "No self-trapped electron was found. Held on a single Hg (one with 4 Se neighbours), it costs 0.96 eV more than a free electron at the conduction-band bottom, and is on the verge of spreading out. So the trapping energy is given as 0. A large polaron, wider than the cell, isn't ruled out."]}, "run_times": {"this_property": ["Our DFT code, r²SCAN single point, 2 runs (16 atoms): 26 s (36 k-points) and 62 s (96 k-points) on 4 vCPUs (Intel Xeon).", "Our DFT code, r²SCAN single point with band energies (16 atoms, 36 k-points, bands at 72 k-points): 19 s on 16 vCPUs (AMD EPYC).", "Our DFT code, r²SCAN single point with band energies (16 atoms, 36 k-points, bands at 5 k-points): 12 s on 4 vCPUs (AMD EPYC 9R45).", "Our DFT code, r²SCAN DFPT Γ-point phonons, permittivity and Born charges with their ground state (16 atoms, 72 k-points, 150-point k-mesh for the density and further k-points of its own for the field's response): 16 min on 4 vCPUs (Intel Xeon 6975P-C).", "pydefect, finite-size charge corrections, 2 runs: 3 s each on 4 vCPUs (AMD EPYC)."]}}